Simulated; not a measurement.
{"formula": "Sc2RuGaC", "space_group": "P4/mmm", "property": "Bader charges", "method": {"name": "r²SCAN, with Bader's analysis of the density", "program": "our DFT code", "known_error": "In our tests on over 100 crystals, our DFT code's and VASP's mean charges of an element differed by 0.01 e in the median, and by about 0.3 e at most, in perchlorates, where our DFT code's match a calculation with all the electrons."}, "notes": ["A Bader charge is not an oxidation state: in a salt it's usually smaller, and in an alloy it also counts how the atoms share the space.", "Our own script averages the atoms' charges, and gives any maximum of the density on a bond between two like atoms of a non-metal or metalloid to those atoms.", "Electrons between the atoms, as in an electride, count as an atom's unless the density has a maximum there."], "values": {"mean_charges_e": {"Sc": 1.59, "Ru": -0.46, "Ga": -1.08, "C": -1.65}, "mean_basin_volumes_Å3": {"Sc": 10.8, "Ru": 20.9, "Ga": 24.8, "C": 11.8}}, "structure": {"cell": {"a": 4.512, "c": 3.889}, "sites": [["Sc", "2e", 0, 0.5, 0.5], ["Ru", "1a", 0, 0, 0], ["Ga", "1c", 0.5, 0.5, 0], ["C", "1b", 0, 0, 0.5]], "relaxed_in": "r²SCAN", "starting_structure": "a calculated one from the Alexandria database"}, "ground_state": {"method": "r²SCAN", "program": "our DFT code", "energy_above_hull_meV_per_atom": 66, "magnetic_order": "none"}, "run_times": {"this_property": ["Our DFT code, r²SCAN single point with Bader charges (5 atoms, 1,134 k-points): 17 s on 4 vCPUs (AMD EPYC)."]}}